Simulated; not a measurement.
{"formula": "NaAg2PdCl8", "space_group": "P2/m", "property": "magnetic ground state among collinear orders", "method": {"name": "r²SCAN", "program": "dft", "known_error": "On oxides and halides that come out as metals without a U in our tests, it told rightly whether a magnet has a net moment or is an antiferromagnet in 25 of 44, and gave moments to 32 of 38 that have no magnetic order. Its competing phases and elements may have used any of our builds. Put on one zero, their energies agreed within 0.13 meV per atom in nine of ten, but about one magnetic run in fifty ended in another state."}, "notes": ["The moments are spins alone, and a site's is that within a sphere whose radius is about 0.4 of its atom's shortest bond.", "A label such as Cl2 counts that element's sites, in the structure's order.", "Without a U, r²SCAN can turn an insulating oxide or halide with moments into a metal.", "r²SCAN can give a metal moments that are too large, or that the real one lacks, and can choose the wrong order."], "caution": "Some of these results are doubtful; see the notes after them.", "values": {"magnetic_order": "antiferromagnetic", "kind_of_order_is_decided_in_this_method": true, "net_moment_μB_per_formula_unit": 0.0, "site_moments_μB": {"Ag": [0.18, -0.18], "Pd": [0.06, -0.06], "Cl2": [0.07, -0.07]}, "list_of_orders": [{"order": "the ground state's order (spins opposed in all of the Ag–Ag pairs at 3.88 Å and none at 5.95 Å)", "energy_meV_per_magnetic_atom": -5.2}, {"order": "spins opposed in all of the Ag–Ag pairs at 3.88 Å and all at 5.95 Å", "energy_meV_per_magnetic_atom": -4.4}, {"order": "parallel spins", "energy_meV_per_magnetic_atom": 0}, {"order": "spins opposed in none of the Ag–Ag pairs at 3.88 Å and all at 5.95 Å", "energy_meV_per_magnetic_atom": 0.2}]}, "structure": {"cell": {"a": 5.952, "b": 7.682, "c": 6.196, "beta": 93.35}, "sites": [["Na", "1a", 0, 0, 0], ["Ag", "2l", 0.5, 0.2527, 0.5], ["Pd", "1b", 0, 0.5, 0], ["Cl", "2m", 0.264, 0, 0.3623], ["Cl", "2n", 0.2602, 0.5, 0.3169], ["Cl", "4o", 0.2148, 0.2842, 0.8416]], "relaxed_in": "r²SCAN", "starting_structure": "a calculated one from the Alexandria database"}, "ground_state": {"method": "r²SCAN", "program": "dft", "energy_above_hull_meV_per_atom": 43}, "notes_on_the_results": {"notes": ["By their coarse meshes of k-points, the list's energies can be several meV off.", "Spins are parallel out to 3.80 Å, and opposed in all of the Ag–Ag pairs at 3.88 Å. The spins form (010) layers 3.9 Å apart, two up and two down.", "This is the lowest state found from ten collinear starts. The list's distances and energies, per Ag, are from rougher runs with fewer k-points, on the structure relaxed from parallel spins. With the full k-points, and relaxed only where that promised a gain, this state lies 4.8 meV per Ag below parallel spins. Relaxing this order promised next to no gain, so its structure is the one to which the parallel start relaxed. The list leaves out the state without moments, which lies at +7.8."]}}